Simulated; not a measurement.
{"formula": "In8As7P", "space_group": "F-43m", "property": "point defect", "of": {"defect": "C on As's site", "site": ["As", "4a", 0, 0, 0]}, "method": {"name": "HSE06 supercell at one k-point, with the atoms held where r²SCAN+rVV10 left them after a search in PBEsol, and corrected for its size", "program": "VASP 6.6.1, with our DFT code for the band gap and the permittivities, and pydefect 0.10.1 for the correction", "known_error": "Only two deep acceptors' levels were checked, which were 0.06 and 0.13 eV deeper than measured."}, "notes": ["Only the nearest neighbours are listed, so longer bonds may be left out.", "A shallow level's depth isn't the hybrid's own, since the model takes its mass and permittivity from the study in r²SCAN."], "caution": "Some of these results are doubtful; see the notes after them.", "structure": {"cell": {"a": 12.114}, "sites": [["In", "16e", 0.1251, 0.1251, 0.1251], ["In", "16e", 0.6228, 0.6228, 0.6228], ["As", "4a", 0, 0, 0], ["As", "24g", 0.5004, 0.25, 0.25], ["P", "4b", 0.5, 0.5, 0.5]], "relaxed_in": "r²SCAN+rVV10", "starting_structure": "an ordered model of a disordered alloy, made by putting other elements into a structure from the Materials Project or the Crystallography Open Database and relaxing it with the learned potential PET-OMat"}, "values": {"host_band_gap_eV": 0.53, "stable_charges": [0, -1], "transition_levels": [{"charges": "0/-1", "above_valence_band_eV": 0.03, "below_conduction_band_eV": 0.51, "kind": "shallow acceptor"}]}, "ground_state": {"method": "r²SCAN+rVV10", "program": "our DFT code", "energy_above_hull_meV_per_atom": 2, "magnetic_order": "none"}, "notes_on_the_results": {"notes": ["Charges from +1 to −1 were calculated, in a supercell of 64 atoms whose images lie 12.1 Å apart. There, at one mean-value k-point, away from Γ, VASP relaxed six defect structures with PBEsol, and then, with r²SCAN+rVV10, the best at each charge that the defect held. A relaxation stops, often at its first step in the second functional, once it is predicted to gain under 4 meV more in the first or 8 meV in the second, and that gain is counted. One that runs out of steps may have up to 50 meV left. The size correction (after Kumagai and Oba) uses a static permittivity of 14.5, from our DFT code's perturbation theory with r²SCAN. That functional gives this crystal a direct gap of only 0.26 eV, so the permittivity is a rough one, from a coarse k-mesh that avoids the points of high symmetry. Of two sites it is on the one that is lowest at a charge of −1, by 0.03 eV in PBEsol. Its other charges were started only there, and on another site its levels may differ.", "VASP then ran HSE06 on two of the defect's structures and on the perfect cell, with the atoms held. Those are the states that were stable in r²SCAN or might become so, and the hybrid hasn't tested any other charge. The valence-band top is the perfect cell's highest level, moved by r²SCAN's step from its k-point to the true top, and the gap of 0.5 eV is HSE06's by our DFT code.", "As the Fermi level rises through the gap, the defect's charge goes from 0 to −1. (0/−1) is shallow: no deeper state of its hole was found, and a hydrogen-like model with a calculated band mass of 0.39 free-electron masses binds it by roughly 0.025 eV. No positive state was found to be stable in the gap.", "Counting from the valence-band top, the study from r²SCAN+rVV10's energies, in the same gap, has (0/−1) shallow, about 0.025 eV from the valence-band top by a hydrogen-like model.", "At a charge of −1, it has 4 In at 2.24 Å, where As had 4 In at 2.63 Å.", "In HSE06 some of the charge is in a band at a charge of 0, so that state is left out.", "These further numbers aren't settled. A state at a charge of 0 isn't counted, since some of the charge is in a band. If it is counted, then by HSE06's own states, at 0 and −1, (0/−1) lies 0.07 eV above the valence-band top. The energy of so spread a hole depends on the cell. At its one k-point, the perfect crystal's highest filled level lies 0.16 eV below the valence-band top, and the hole gains up to 0.07 eV by exchange with itself.", "The remaining notes are on the crystal's structure and ground state.", "In r²SCAN+rVV10, a gap as narrow as this crystal's is often half the real one, or less."]}, "run_times": {"this_property": ["Our DFT code, r²SCAN single point, 2 runs (16 atoms): 9 s (3×3×3 k-mesh) and 18 s (5×5×5 k-mesh) on 4 vCPUs (AMD EPYC).", "Our DFT code, r²SCAN single point with band energies (16 atoms, 4×4×4 k-mesh, bands at 32 k-points): 14 s on 16 vCPUs (AMD EPYC).", "Our DFT code, r²SCAN single point with band energies, 3 runs (16 atoms, 4×4×4 k-mesh): from 13 s (bands at 2 k-points) to 17 s (bands at 4 k-points) on 4 vCPUs (AMD EPYC), summing to 45 s.", "Our DFT code, HSE06 single point (16 atoms, 4×4×4 k-mesh): 1.7 min on 16 vCPUs (AMD EPYC).", "Our DFT code, HSE06 single point with band energies (16 atoms, 4×4×4 k-mesh, bands at 2 k-points): 2.8 min on 16 vCPUs (AMD EPYC).", "Our DFT code, r²SCAN DFPT permittivity and Born charges with their ground state (16 atoms, 3×3×3 k-mesh): 91 s on 16 vCPUs (AMD EPYC).", "Our DFT code, r²SCAN DFPT Γ-point phonons with their ground state (16 atoms, 3×3×3 k-mesh): 12 min on 16 vCPUs (AMD EPYC).", "pydefect, finite-size charge corrections, 6 runs: 2 to 3 s each on 4 vCPUs (Intel Xeon), summing to 13 s.", "Its runs, timed or not, include those on the perfect crystal, and the semilocal search for the defect's structures."]}}